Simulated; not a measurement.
{"material": "P-3m1 PtSe₂(0001) on Pnma SrV₂O₆(100)", "family": "metals on semiconductors and insulators", "design": {"substrate": "SrV2O6", "film": "PtSe2", "fit": 1}, "method": "One abrupt interface between two stoichiometric slabs in vacuum, at 0 K, with the film strained to the substrate. Indices are on the axes of each space group's standard setting. Each crystal was relaxed beforehand in r²SCAN+rVV10 in VASP. The learned potential PET-MAD ranked its faces and endings, and with D3 chose the arrangement, and but for magnetic metals and some other magnets set the film's thinning and inner displacements and each slab's far face, which DFT holds as they are. r²SCAN+rVV10 in our DFT code (PAW, 480 eV, dipole correction) relaxed up to 6 Å on each side of the interface, and the same atoms of each slab alone, for up to three pairs of endings. The values are those of the pair with the highest work of separation less the cost of its two cuts, which is the potential's less what the bare slabs gain in DFT. Band edges are those of the unstrained bulk crystals in HSE06, plus any spin–orbit shift from r²SCAN in VASP, lined up by the atoms' potentials in each slab's middle, and followed to the interface along any field there.", "check_against_measurements": {"summary": "The barriers were compared with published measurements on 249 pairs, whatever face was measured and with a pair's two barriers related by its measured gap, and were 0.45 eV off for electrons and 0.53 for holes (root mean square), with the largest misses on wide gaps. Their differences between two substrates under one metal beat predicting none, though for electrons only narrowly without the gaps of over 5 eV, but those between two metals on one substrate didn't: they were 0.44 eV off against 0.38, though 70% of those measured at 0.2 eV or more had the right sign. The works were compared with those of 62 pairs, mostly from liquid drops on ceramics or glass and then raised by 28% (the median by which the solid metals' calculated surface energies exceed their liquids' measured surface tensions), and were 0.76 J/m² too high on average, most of all on nitrides, SiC and diamond, and their differences were worse than predicting none (1.04 against 0.54 J/m²). The dipole is unchecked. Where two metals' barriers were calculated to differ by 0.65 eV or more, the measured difference was typically a third of that, so a ranking of metals is the calculation's, and may not hold in real contacts. The 25 electron barriers that were calculated at 0.6 eV or less, with 1.5 eV or more for holes, were 0.5 eV too low on average. About a fifth of the library was added after this comparison: most of its magnets, ordered alloys and semimetals, every crystal of over 24 atoms, and those with Pr, Nd or a noble gas. Eleven electron barriers with those metals, seven of them Cr's, were then 0.77 eV off, or 0.43 without Cr on BN, which was 2.2 eV too low. Three more were stopped unfinished.", "properties": {"electron barrier": {"bar": "missed, with an error in a change of substrate of 0.63 eV, against a bar of 0.40 and 1.31 for predicting no change", "least_change_taken_as_resolved": "0.65 eV"}, "hole barrier": {"bar": "missed, with an error in a change of substrate of 0.80 eV, against a bar of 0.40 and 1.71 for predicting no change", "least_change_taken_as_resolved": "0.8 eV"}}, "failed": {"a barrier's change between two metals on one substrate": "an error of 0.44 eV, against a bar of 0.40 and 0.38 for predicting no change", "work of separation": "an error in a change of 1.04 J/m², against a bar of 0.45 and 0.54 for predicting no change"}}, "known_limit": "Against measurements of liquid metals on crystals with a gap, this method's works of separation did worse than predicting no change. They are those of ideal, clean faces, and can be many times the measured ones, above all on diamond, SiC and nitrides.", "warnings": ["Only those faces of SrV₂O₆ that have small cells were tried, so it may have one of lower energy.", "Nothing tests how far the two crystals would react in time, or whether this interface could be grown. Other faces, endings or oxygen contents can give very different values."], "caution": "Some of these results are doubtful; see the notes after them.", "substrate": {"formula": "SrV2O6", "space_group": "Pnma", "lattice_lengths_A": [9.663, 3.646, 12.536], "face": "(100)", "cells_in_the_ending": 1, "outer_planes_before_relaxing": "O, VO at 1.8 Å, O at 2.0 Å, SrO at 2.8 Å (the cut goes through a plane of V₂O₃, and leaves it partly filled, with VO)", "on_the_relaxed_bare_face": "each element's outermost atom lies at a depth of 0.0 Å for O, 1.5 Å for V and 2.9 Å for Sr", "hse06_gap_eV": 4.21, "r2scan_rvv10_gap_without_spin_orbit_coupling_eV": 2.97, "spin_orbit_coupling_included": true, "bare_ionisation_energy_eV": 10.02, "bare_electron_affinity_eV": 5.82}, "film": {"formula": "PtSe2", "space_group": "P-3m1", "lattice_lengths_A": [3.73, 3.73, 5.346], "face": "(0001)", "cells_in_the_ending": 1, "outer_planes_before_relaxing": "Se, Pt at 1.3 Å, Se at 2.6 Å", "on_the_relaxed_bare_face": "each element's outermost atom lies at a depth of 0.0 Å for Se and 1.4 Å for Pt", "note": "The lattice lengths are the unstrained crystal's, and the bare levels the strained film's.", "bare_work_function_eV": 4.95}, "fit": "4 cells of PtSe₂(0001) on 1 of SrV₂O₆(100), with [11-20] along [010], in 45.7 Å² and 108 atoms; the film is strained by −2.3% and −3.0% in the plane and +4.4% along its normal", "values": {"electron_barrier_eV": 0.5, "hole_barrier_eV": 3.71, "work_of_separation_J_per_m2": 0.18, "shortest_distance_across_A": 2.9, "interface_dipole_eV": -1.36}, "standard_errors": {"electron_barrier_eV": 0.29, "hole_barrier_eV": 0.29, "interface_dipole_eV": 0.29}, "definitions": {"electron_barrier_eV": "The substrate's conduction edge less the Fermi level.", "hole_barrier_eV": "The Fermi level less the substrate's valence edge.", "work_of_separation_J_per_m2": "The energy to part the interface into two relaxed slabs, with the film still strained.", "shortest_distance_across_A": "The shortest distance between an atom of the substrate and one of the film.", "interface_dipole_eV": "How far joining raises the film's levels against the substrate's, from where a common vacuum level puts them.", "standard_errors": "Rough allowances for tied endings, a field in a slab, charge in r²SCAN's bands or a semimetal's gap on the k-mesh. They aren't statistical, and leave out the method's own error."}, "search": ["the learned potential PET-MAD, with D3's dispersion, relaxed 32 placings, and has a work of separation of 0.30 J/m² for this one", "SrV₂O₆ ends, before relaxing and in one cell of its face, in O, VO at 1.8 Å, O at 2.0 Å, SrO at 2.8 Å (the cut goes through a plane of V₂O₃, and leaves it partly filled, with VO)", "PtSe₂ ends, before relaxing and in one cell of its face, in Se, Pt at 1.3 Å, Se at 2.6 Å"], "other_endings": [], "bonding": "shortest distance across 2.90 Å (Se–O, the film's atom first); contacts within 1.17 times their covalent radii and 0.7 Å of both atoms' shortest: none", "structure": {"cell_A": [[3.646, 0.0, 0.0], [0.0, 12.536, 0.0], [0.0, 0.0, 51.2]], "symbols": "O V O O O Sr O O V V O O O Sr O O O V V O O O Sr O O O V V O O O Sr O O O V V O O O Sr O O O V V O O O Sr O O O V V O O O Sr O O O V V O O Sr O O O V O Se Pt Se Se Pt Se Se Pt Se Se Pt Se Se Pt Se Se Pt Se Se Pt Se Se Pt Se Se Pt Se Se Pt Se Se Pt Se Se Pt Se", "substrate_atoms": 72, "positions_from_the_learned_potential_A": [[2.73, 7.79, 6.53], [2.73, 8.05, 8.08], [2.73, 9.72, 8.37], [0.91, 7.6, 8.5], [2.73, 0.28, 9.14], [0.91, 11.0, 9.47], [2.73, 7.03, 9.96], [2.74, 2.77, 10.17], [0.91, 7.4, 10.42], [2.73, 1.18, 10.53], [0.92, 8.89, 11.01], [0.91, 0.88, 11.06], [2.73, 11.16, 11.3], [2.73, 4.69, 11.78], [0.91, 6.29, 11.74], [2.73, 1.16, 12.61], [0.91, 3.21, 12.71], [2.73, 10.92, 12.94], [0.91, 1.59, 12.97], [2.74, 9.3, 13.26], [0.91, 11.39, 13.26], [2.73, 5.99, 13.93], [0.91, 7.79, 14.21], [0.91, 1.33, 14.62], [2.73, 11.71, 14.82], [2.73, 3.58, 15.03], [0.91, 11.42, 15.3], [2.73, 5.15, 15.41], [0.91, 9.85, 15.67], [0.91, 5.44, 15.89], [2.73, 7.6, 16.08], [2.73, 1.52, 16.5], [0.91, 12.26, 16.77], [2.73, 5.15, 17.45], [0.91, 3.06, 17.5], [2.73, 7.85, 17.74], [0.91, 4.69, 17.8], [2.73, 9.47, 18.03], [0.91, 7.38, 18.08], [2.73, 0.28, 18.77], [0.91, 11.02, 19.04], [0.91, 4.94, 19.45], [2.73, 7.09, 19.65], [2.73, 2.69, 19.87], [0.91, 7.38, 20.13], [2.73, 1.11, 20.24], [0.91, 8.96, 20.5], [0.91, 0.83, 20.72], [2.73, 11.21, 20.92], [2.73, 4.75, 21.33], [0.91, 6.55, 21.6], [2.73, 1.12, 22.28], [0.91, 3.23, 22.27], [2.73, 11.0, 22.56], [0.91, 1.61, 22.6], [2.73, 9.38, 22.85], [0.91, 11.42, 22.94], [2.73, 6.29, 23.88], [0.91, 7.93, 23.69], [0.91, 1.4, 24.24], [2.74, 11.7, 24.51], [2.73, 3.67, 24.5], [0.91, 11.37, 25.02], [2.73, 5.14, 25.14], [0.92, 9.78, 25.37], [0.91, 5.46, 25.65], [2.73, 1.49, 26.0], [0.91, 12.27, 26.42], [2.73, 4.87, 27.06], [0.91, 2.79, 27.24], [0.91, 4.45, 27.45], [0.91, 4.83, 29.01], [2.73, 1.54, 44.67], [0.91, 0.5, 43.3], [0.9, 2.6, 41.96], [2.72, 1.56, 39.17], [0.9, 0.52, 37.81], [0.9, 2.62, 36.44], [2.72, 1.57, 33.66], [0.9, 0.54, 32.32], [0.9, 2.62, 30.96], [0.91, 4.67, 44.67], [2.73, 3.63, 43.3], [2.73, 5.73, 41.96], [0.9, 4.7, 39.17], [2.72, 3.66, 37.81], [2.72, 5.75, 36.44], [0.9, 4.71, 33.67], [2.73, 3.67, 32.31], [2.73, 5.8, 31.0], [2.73, 7.81, 44.67], [0.91, 6.77, 43.3], [0.9, 8.86, 41.96], [2.72, 7.83, 39.17], [0.9, 6.79, 37.81], [0.9, 8.89, 36.44], [2.73, 7.87, 33.71], [0.9, 6.81, 32.36], [0.9, 8.89, 30.97], [0.91, 10.94, 44.67], [2.73, 9.9, 43.3], [2.73, 12.0, 41.96], [0.9, 10.96, 39.17], [2.72, 9.93, 37.81], [2.72, 12.02, 36.44], [0.9, 10.97, 33.68], [2.73, 9.94, 32.33], [2.72, 12.04, 30.95]], "relaxed_positions_A": [[2.73, 7.79, 6.53], [2.73, 8.05, 8.08], [2.73, 9.72, 8.37], [0.91, 7.6, 8.5], [2.73, 0.28, 9.14], [0.91, 11.0, 9.47], [2.73, 7.03, 9.96], [2.74, 2.77, 10.17], [0.91, 7.4, 10.42], [2.73, 1.18, 10.53], [0.92, 8.89, 11.01], [0.91, 0.88, 11.06], [2.73, 11.16, 11.3], [2.73, 4.69, 11.78], [0.91, 6.29, 11.74], [2.73, 1.16, 12.61], [0.91, 3.21, 12.71], [2.73, 10.92, 12.94], [0.91, 1.59, 12.97], [2.74, 9.3, 13.26], [0.91, 11.39, 13.26], [2.73, 5.99, 13.93], [0.91, 7.79, 14.21], [0.91, 1.33, 14.62], [2.73, 11.71, 14.82], [2.73, 3.58, 15.03], [0.91, 11.42, 15.3], [2.73, 5.15, 15.41], [0.91, 9.85, 15.67], [0.91, 5.44, 15.89], [2.73, 7.6, 16.08], [2.73, 1.52, 16.5], [0.91, 12.26, 16.77], [2.73, 5.15, 17.45], [0.91, 3.06, 17.5], [2.73, 7.85, 17.74], [0.91, 4.69, 17.8], [2.73, 9.47, 18.03], [0.91, 7.38, 18.08], [2.73, 0.28, 18.77], [0.91, 11.02, 19.04], [0.91, 4.94, 19.45], [2.73, 7.09, 19.65], [2.73, 2.69, 19.87], [0.91, 7.38, 20.13], [2.73, 1.11, 20.24], [0.91, 8.96, 20.5], [0.91, 0.83, 20.72], [2.73, 11.21, 20.92], [2.73, 4.75, 21.33], [0.91, 6.55, 21.6], [2.73, 1.12, 22.28], [0.91, 3.23, 22.28], [2.73, 10.99, 22.56], [0.91, 1.61, 22.61], [2.73, 9.36, 22.84], [0.91, 11.42, 22.93], [2.73, 6.28, 23.84], [0.91, 7.9, 23.7], [0.91, 1.39, 24.25], [2.73, 11.68, 24.51], [2.73, 3.66, 24.49], [0.91, 11.36, 25.02], [2.73, 5.14, 25.12], [0.91, 9.77, 25.37], [0.91, 5.49, 25.61], [2.73, 1.5, 26.05], [0.91, 12.26, 26.42], [2.73, 4.9, 27.03], [0.91, 2.81, 27.19], [0.91, 4.47, 27.43], [0.91, 4.8, 28.99], [2.73, 1.53, 44.77], [0.91, 0.49, 43.4], [0.91, 2.59, 42.06], [2.73, 1.56, 39.27], [0.9, 0.52, 37.9], [0.9, 2.61, 36.54], [2.73, 1.58, 33.66], [0.91, 0.54, 32.33], [0.91, 2.61, 30.95], [0.91, 4.67, 44.77], [2.73, 3.63, 43.4], [2.73, 5.72, 42.06], [0.91, 4.69, 39.27], [2.73, 3.65, 37.9], [2.73, 5.75, 36.54], [0.91, 4.7, 33.66], [2.73, 3.68, 32.3], [2.73, 5.82, 31.01], [2.73, 7.8, 44.77], [0.91, 6.76, 43.4], [0.91, 8.86, 42.06], [2.73, 7.82, 39.27], [0.9, 6.79, 37.9], [0.9, 8.88, 36.54], [2.73, 7.87, 33.72], [0.91, 6.82, 32.38], [0.91, 8.89, 30.99], [0.91, 10.93, 44.77], [2.73, 9.9, 43.4], [2.73, 11.99, 42.06], [0.91, 10.96, 39.27], [2.73, 9.92, 37.9], [2.73, 12.02, 36.54], [0.91, 10.98, 33.69], [2.73, 9.94, 32.34], [2.73, 12.04, 30.96]], "largest_force_eV_per_A": 0.016}, "notes_on_the_results": {"warnings": ["SrV₂O₆'s bare levels, and so the dipole, are those of its partly filled plane, and may be far from a real surface's. So may the line-up, where the crystals hardly bond.", "The Fermi level has reached r²SCAN's own conduction band, whose carriers hold it back, so the barriers are less sure. The edges are read just behind the relaxed atoms.", "PtSe₂ has few states at its Fermi level, which its faces, strain or doping can therefore move, and it's calculated without spin–orbit coupling. On this k-mesh its slab shows a gap of 0.58 eV, within which that level is unsure, and the standard errors allow half of it.", "The calculated cell of PtSe₂ differs in shape from its measured one by over 5%, so the fit and the strains may not be the real crystal's."]}, "run_times": ["structure search with the learned potential PET-MAD and D3 (108 atoms): 201 s on 16 vCPUs (AMD EPYC).", "r²SCAN+rVV10 potentials and edges of a bulk crystal in our DFT code (36 atoms): 26 s on 16 vCPUs (Intel Xeon).", "HSE06 band edges of a bulk crystal in our DFT code (36 atoms): 17 s on 60 vCPUs (AMD EPYC).", "r²SCAN+rVV10 relaxation of a slab in our DFT code, 3 runs (36 to 108 atoms): 63 to 350 s each on 16 vCPUs (AMD EPYC, Intel Xeon).", "r²SCAN+rVV10 single point of a slab in our DFT code, 2 runs (72 to 108 atoms): 228 to 498 s each on 60 vCPUs (AMD EPYC, Intel Xeon).", "r²SCAN+rVV10 single point of a slab in our DFT code (36 atoms): 216 s on 16 vCPUs (Intel Xeon)."]}